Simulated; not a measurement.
{"formula": "Cs4Ce3YSe8", "space_group": "R-3m", "property": "Bader charges", "method": {"name": "r²SCAN+rVV10, with Bader's analysis of the density", "program": "our DFT code", "known_error": "In our tests on over 100 crystals, our DFT code's and VASP's mean charges of an element differed by 0.01 e in the median, and by about 0.3 e at most, in perchlorates, where our DFT code's match a calculation with all the electrons."}, "notes": ["A Bader charge is not an oxidation state: in a salt it's usually smaller, and in an alloy it also counts how the atoms share the space.", "Our own script averages the atoms' charges, and gives any maximum of the density on a bond between two like atoms of a non-metal or metalloid to those atoms.", "The remaining notes are on the crystal's structure and ground state.", "r²SCAN leaves the 4f electron of trivalent Ce at the Fermi level, which can make an insulator a metal. A partly filled 4f shell has several states in r²SCAN, and a calculation can end in one that is up to 0.1 eV per atom above the lowest.", "r²SCAN+rVV10 can choose the wrong magnetic order, or give one to a crystal that really has none."], "caution": "The crystal's structure or ground state is in some doubt; see the notes after the results.", "structure": {"cell": {"a": 8.716, "c": 24.954}, "sites": [["Cs", "3a", 0, 0, 0], ["Cs", "9e", 0.5, 0, 0], ["Ce", "9d", 0.5, 0, 0.5], ["Y", "3b", 0, 0, 0.5], ["Se", "6c", 0, 0, 0.2309], ["Se", "18h", 0.1624, 0.8376, 0.5632]], "relaxed_in": "r²SCAN+rVV10", "starting_structure": "a calculated one from the Alexandria database"}, "values": {"mean_charges_e": {"Cs": 0.77, "Ce": 1.82, "Y": 1.99, "Se": -1.32}, "mean_basin_volumes_Å3": {"Cs": 38.3, "Ce": 21.6, "Y": 15.8, "Se": 39.2}}, "ground_state": {"method": "r²SCAN+rVV10", "program": "our DFT code", "energy_above_hull_meV_per_atom": 4, "magnetic_order": "ferrimagnetic", "kind_of_order_is_decided_in_this_method": false}, "notes_on_the_results": {"notes": ["The remaining notes are on the crystal's structure and ground state.", "The magnetic order is undecided, since the lowest states are too close to rank with confidence.", "Beside the open 4f shell of trivalent Ce, the gap in r²SCAN+rVV10 usually opens at the 4f levels, and one of this size was typically a third of HSE06's in our tests."]}, "run_times": {"this_property": ["Our DFT code, r²SCAN+rVV10 single point with Bader charges (16 atoms, 108 k-points, spin-polarised): 2.7 min on 16 vCPUs (Intel Xeon)."]}}